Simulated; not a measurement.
{"formula": "Mg4In7Ga", "space_group": "P-1", "property": "orbital make-up of the electronic states", "method": {"name": "r²SCAN, with Löwdin's projections of the states", "program": "our DFT code", "known_error": "In our tests on 61 crystals, our DFT code and VASP agreed within 0.05 eV on a centre and 1 point on a share nine times in ten, but another choice of orbitals often changes a share by 10 to 60% of itself, and typically moves a centre by 0.1 eV, or by 0.3 for an early metal's d and 0.7 for a metal's p."}, "notes": ["Our DFT code projects the states on free atoms' orbitals, made orthogonal by Löwdin's method, and our own script averages over energy, so counts and shares are approximate.", "A shell's centre is the mean energy of the middle 80% of its filled states, over all its element's atoms, and its marks are the means around their 10% and 90% points. Its count includes its share of the bonds, so a formally empty shell has one too.", "Energies are from the Fermi level, and states are counted down to −17 eV. A shell may have gaps between its marks, so its centre is a mean and needn't be a level. Weight in a distant band can pull a mark far out, and the centre too.", "Densities of states are of both spins, and are converged to about 5%, except beside narrow peaks and in dips. Those at the Fermi level are averaged over about 0.1 eV, so beside a steep edge they take in its tail.", "The rest of the states lies in shells that aren't named, such as most elements' outer s, or in no orbital, as between the atoms. Most metals' empty p shells aren't projected on, so their neighbours' counts and shares take in part of that weight.", "These states are calculated without spin–orbit coupling, which would split In 5p.", "The remaining notes are on the crystal's structure and ground state.", "The crystal's structure is within 0.1 Å of space group C2/m."], "values": {"filled_shells": {"In 5s": {"electrons_per_atom": 1.3, "centre_eV": -5.08, "lower_mark_eV": -8.6, "upper_mark_eV": -1.1}, "In 5p": {"electrons_per_atom": 2.3, "centre_eV": -3.37, "lower_mark_eV": -7.5, "upper_mark_eV": -0.6}, "Ga 4s": {"electrons_per_atom": 1.5, "centre_eV": -5.2, "lower_mark_eV": -8.8, "upper_mark_eV": -1.1}, "Ga 4p": {"electrons_per_atom": 2.1, "centre_eV": -3.33, "lower_mark_eV": -7.5, "upper_mark_eV": -0.6}}, "states_at_the_fermi_level_per_eV_per_atom": 0.37, "mean_states_per_eV_per_atom_in_ranges_from_the_fermi_level": {"−1.5 to 0 eV": 0.38, "−0.3 to 0 eV": 0.38, "0 to 0.3 eV": 0.37, "0 to 1.5 eV": 0.41}, "shares_at_the_fermi_level_percent": {"In 5p": 52, "In 5s": 20, "Ga 4p": 8, "Ga 4s": 3, "the rest": 17}, "states_at_the_fermi_level_per_eV_per_atom_of_its_element": {"In 5s": 0.13, "In 5p": 0.33, "Ga 4s": 0.13, "Ga 4p": 0.34}}, "structure": {"cell": {"a": 4.448, "b": 5.541, "c": 12.574, "alpha": 90.1, "beta": 99.86, "gamma": 113.78}, "sites": [["Mg", "2i", 0.004, 0.3507, 0.656], ["Mg", "2i", 0.254, 0.5944, 0.9148], ["In", "1a", 0, 0, 0], ["In", "2i", 0.2478, 0.2394, 0.2542], ["In", "2i", 0.2548, 0.9271, 0.5822], ["In", "2i", 0.4876, 0.809, 0.1672], ["Ga", "1h", 0.5, 0.5, 0.5]], "relaxed_in": "r²SCAN", "starting_structure": "a calculated one from the Alexandria database"}, "ground_state": {"method": "r²SCAN", "program": "our DFT code", "energy_above_hull_meV_per_atom": 48, "magnetic_order": "none"}, "notes_on_the_results": {"notes": ["Within 1.5 eV of the Fermi level the density of states, per eV and atom and averaged over about 0.1 eV, is highest (0.45) at +1.05 eV. Within 1.5 eV of the Fermi level it is lowest (0.35) at −1.15 eV."]}, "run_times": {"this_property": ["Our DFT code, r²SCAN single point with density of states (12 atoms, 189 k-points, 1,248-point k-mesh for the density of states): 86 s on 16 vCPUs (AMD EPYC)."]}}